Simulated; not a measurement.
{"formula": "Ba8P5H", "space_group": "I-4", "property": "orbital make-up of the electronic states", "method": {"name": "r²SCAN+rVV10, with Löwdin's projections of the states", "program": "our DFT code", "known_error": "In our tests on 61 crystals, our DFT code and VASP agreed within 0.05 eV on a centre and 1 point on a share nine times in ten, but another choice of orbitals often changes a share by 10 to 60% of itself, and typically moves a centre by 0.1 eV, or by 0.3 for an early metal's d and 0.7 for a metal's p."}, "notes": ["Our DFT code projects the states on free atoms' orbitals, made orthogonal by Löwdin's method, and our own script averages over energy, so counts and shares are approximate.", "A shell's centre is the mean energy of the middle 80% of its filled states, over all its element's atoms, and its marks are the means around their 10% and 90% points. Its count includes its share of the bonds, so a formally empty shell has one too.", "Energies are from the valence-band top, and states are counted down to −12 eV, or −17 for Ba 5p and P 3p. A shell may have gaps between its marks, so its centre is a mean and needn't be a level. Weight in a distant band can pull a mark far out, and the centre too.", "The shares of the highest filled and the lowest empty state are means over any states that are degenerate with them. Those within 0.3 eV can differ, since a flatter band nearby can outweigh that state.", "The rest of the states lies in shells that aren't named, such as most elements' outer s, or in no orbital, as between the atoms. Most metals' empty p shells aren't projected on, so their neighbours' counts and shares take in part of that weight.", "The empty d shell of Ba is projected on for the shares, and not for the counts.", "The d shell of Ba is wide enough to take in part of the neighbours' states, so its weight in the filled states can be too high.", "These states are calculated without spin–orbit coupling, which would split Ba 5p.", "The remaining notes are on the crystal's structure and ground state.", "The gap in r²SCAN+rVV10 is typically 20 to 30% too narrow, by our tests."], "structure": {"cell": {"a": 9.679, "c": 9.707}, "sites": [["Ba", "8g", 0.0679, 0.3132, 0.9336], ["Ba", "8g", 0.0727, 0.1783, 0.3065], ["P", "2a", 0, 0, 0], ["P", "8g", 0.1279, 0.2461, 0.6234], ["H", "2c", 0, 0.5, 0.25]], "relaxed_in": "r²SCAN+rVV10", "starting_structure": "a calculated one, made by putting other elements into a structure from the Materials Project or the Crystallography Open Database and relaxing it with the learned potential PET-OMat"}, "values": {"filled_shells": {"Ba 5p": {"electrons_per_atom": 6.0, "centre_eV": -13.01, "lower_mark_eV": -13.5, "upper_mark_eV": -12.5}, "P 3p": {"electrons_per_atom": 5.0, "centre_eV": -0.76, "lower_mark_eV": -1.5, "upper_mark_eV": -0.2}, "H 1s": {"electrons_per_atom": 1.6, "centre_eV": -2.75, "lower_mark_eV": -2.8, "upper_mark_eV": -1.9}}, "shares_within_0.3_eV_of_the_valence_band_top_percent": {"P 3p": 75, "Ba 5d": 20, "the rest": 6}, "shares_within_0.3_eV_of_the_conduction_band_bottom_percent": {"Ba 5d": 86, "P 3p": 4, "the rest": 9}, "shares_of_the_highest_filled_state_percent": {"P 3p": 81, "Ba 5d": 12, "the rest": 6}, "shares_of_the_lowest_empty_state_percent": {"Ba 5d": 94, "P 3p": 1, "H 1s": 1, "the rest": 4}}, "ground_state": {"method": "r²SCAN+rVV10", "program": "our DFT code", "energy_above_hull_meV_per_atom": 7, "magnetic_order": "none"}, "notes_on_the_results": {"notes": ["The highest energy at which Ba 5p holds most of the states is −12.56 eV, and the next band begins 4.05 eV above that."]}, "run_times": {"this_property": ["Our DFT code, r²SCAN+rVV10 single point with density of states, 2 runs (14 atoms, 4×4×4 k-mesh, 8×8×8 k-mesh for the density of states): 53 s to 1.7 min each on 16 vCPUs.", "Of these, the runs added for the analysis of the shells (methods run: r²SCAN+rVV10) used 14 vCPU-minutes.", "Of these, the runs added for the analysis of the band edges (methods run: r²SCAN+rVV10) used 27 vCPU-minutes.", "A calculation may also rest on runs that weren't added for it."]}}